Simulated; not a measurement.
{"property": "hyperfine couplings of a paramagnetic defect, as ESR and ENDOR would see them", "host": "α-Al₂O₃", "formula": "Al2O3", "defect": "Ge on a site of Al next to Zn on a site of Al", "symbol": "Ge_Al–Zn_Al", "charge": 1, "spin_S": "1/2", "method": "Every coupling is calculated by DFT, and not measured, in the plane-wave PAW program VASP 6.6.1 (a patched build), with the tensors as in Szász, Hornos, Marsman and Gali (Phys. Rev. B 88, 075202). Each is under its method's name: the screened hybrid HSE06; DD-PBE0, an unscreened hybrid with a share of 1/ε∞ = 0.322 of exact exchange (with ε∞ from r²SCAN in our DFT code); the meta-GGA r²SCAN; or the GGA PBEsol. With less exact exchange a trapped carrier tends to spread further. The cell has 190 sites, on r²SCAN's lattice from our DFT code, with the Γ point alone, a cutoff of 400 eV and the PAW files Al_GW, Ge_d_GW, O and Zn_GW. The starting structure and the spin came from an earlier search over sites, shapes and spins, in r²SCAN and HSE06 in our DFT code. HSE06 relaxed it at that spin, aiming at forces under 0.05 eV/Å. Each method was then made self-consistent at that one structure and spin, from HSE06's orbitals. The contact term includes VASP's perturbative term for the core's polarisation at O, which VASP finds with a GGA's potential in every method. It leaves out the frozen core's polarisation at Al, Ge and Zn. The calculation is scalar-relativistic, with no spin–orbit coupling, and so has no g shift and no orbital term. It has no vibrations either. Nuclear spins, moments and abundances are from EasySpin's table, after Stone (IAEA INDC(NDS)-0658 and 0650). For Zn the quadrupole moment is from Stone's later table (INDC(NDS)-0833).", "lab_check": "For nuclei other than transition-metal guests' own, the method passed its check against 73 measured couplings of 45 centres: HSE06's median error in a coupling's size was 7%, with 65 within 30%. DD-PBE0's was 7%, r²SCAN's 10% and PBEsol's 19%. HSE06's median error in 16 measured quadrupole couplings' sizes was 8%, and 58 of 71 centres had the point group of their source's model. Signs weren't checked, and many of the measured values were read from abstracts or from others' tables. Another 8 measured centres have no finished calculation.", "known_error": "In tests in HSE06 on a few centres, the largest coupling of the atom with the most spin changed by up to 7% in a cell twice as large (5 centres, in SiC, AlN, Si₃N₄ and HfO₂), by up to 3% with a higher cutoff and finer grids (9 centres), and by under 1% when relaxed further (10). In the first two of those tests, weaker couplings changed by up to 11% and 6%. All of those were at the Γ point. For five more centres in smaller cells of InGaZnO₄, In₂O₃ and ZnO, three of them at a mean-value point, the higher cutoff and finer grids changed none by over 4%. In narrower gaps the spin reaches further, and the errors are larger: for Se⁺ in Si, in PBEsol, 512 sites on a mesh changed the nearest Si's coupling by about 20%, and a weaker one by over a factor of two. Each PAW file was tested on a few small radicals or free ions, against all-electron X2C in PySCF in the same functional, with the coupling's operator by our own code. Each isotope below has VASP's error in a for the worst test with s-like spin, and for the worst with pure p or d spin, whose a comes from polarisation alone, where there was such a test. Those errors are percentages of the all-electron HSE06 value, and a positive one lies on the side away from zero. With p or d spin, much of r²SCAN's and PBEsol's difference from HSE06 in a is this error in the core's treatment, so b and the atoms' spins compare the functionals more fairly. The field gradients weren't tested in that way. Quadrupole couplings of B, Zn, Ga, Ge and In may be somewhat off. Searching 61 defects again, with three times the random moves, found a lower state at 7 of their 183 stable charges (4%).", "definitions": "Couplings are for H = S·A·I, with the state's whole spin S, and include the sign of the isotope's magnetic moment. The isotropic part a is the contact term. The axial part b is half of the dipolar principal value of largest size, so an axial tensor has a + 2b along its axis and a − b across it. At g = 2, 28.0 MHz splits a line by 1 mT. Vzz is the electric field gradient's principal value of largest size, and η is |Vxx − Vyy|/|Vzz|. In the methods other than HSE06, b and Vzz are from the principal values whose axes lie nearest to HSE06's. An atom's spin is the net spin, in electrons, of all the space that is nearer to it than to any other atom, so a vacancy's is shared among its neighbours. The parts by angular momentum are those within its PAW sphere, which misses much of a diffuse orbital and can take in some of a neighbour's. Places are in Å from the defect's middle. They and the axes are in the Cartesian frame of the primitive cell below. A small v is a vacancy.", "notes": ["The a of Zn is rough here, as it leaves out the core's polarisation. VASP's term for that is 12% of it in HSE06, 11% of it in DD-PBE0, 19% of it in r²SCAN and 31% of it in PBEsol.", "The quadrupole coupling of Al may be somewhat too small, through its PAW file."], "structure_in_HSE06": {"in_words": "One Ge lies on a 6-fold site of Al, with 6 O at 1.81 to 1.96 Å. One Zn lies on a 6-fold site of Al, with 6 O at 1.92 to 2.18 Å. Those two atoms are 3.61 Å apart.", "atoms_as_element_x_y_z_spin": ["Ge -0.01 -1.40 -1.14 0.00", "Zn 0.01 1.40 1.14 0.13", "O -0.79 0.05 -0.38 0.00", "O -0.91 -2.76 -0.30 0.00", "O 1.63 -1.48 -0.30 0.00", "O -1.75 1.24 1.89 0.17", "O 0.97 -0.09 1.90 0.15", "O 0.79 2.99 1.93 -0.01", "O 0.74 -2.64 -2.44 0.00", "O 0.71 -0.13 -2.45 0.00", "O -1.46 -1.42 -2.47 0.00", "O -0.73 2.67 -0.32 0.21", "O 1.48 1.34 -0.33 0.21"]}, "spin_on_all_atoms_by_element": {"HSE06": {"Al": -0.01, "Ge": 0.0, "O": 0.88, "Zn": 0.13}, "DD-PBE0": {"Al": -0.02, "Ge": 0.0, "O": 0.89, "Zn": 0.13}, "r²SCAN": {"Al": -0.01, "Ge": 0.0, "O": 0.87, "Zn": 0.14}, "PBEsol": {"Al": 0.0, "Ge": 0.0, "O": 0.86, "Zn": 0.14}}, "isotopes": {"⁶⁷Zn": {"I": "5/2", "γ/2π_MHz/T": 2.669, "Q_barn": 0.122, "natural_abundance_percent": 4.1, "tests_on_radicals": {"with s-like spin": {"all_electron_a_in_HSE06_MHz": 577, "VASP's_error_percent": {"HSE06": -2, "r²SCAN": -1, "PBEsol": 0}}, "VASP's_error_in_b_in_HSE06_percent": 3}}, "⁷³Ge": {"I": "9/2", "γ/2π_MHz/T": -1.49, "Q_barn": -0.19, "natural_abundance_percent": 7.73, "tests_on_radicals": {"with s-like spin": {"all_electron_a_in_HSE06_MHz": -209, "VASP's_error_percent": {"HSE06": -3, "r²SCAN": -4, "PBEsol": 0}}, "with pure p spin": {"all_electron_a_in_HSE06_MHz": -60.2, "VASP's_error_percent": {"HSE06": -12, "r²SCAN": -18, "PBEsol": 1}}, "VASP's_error_in_b_in_HSE06_percent": -1}}, "¹⁷O": {"I": "5/2", "γ/2π_MHz/T": -5.774, "Q_barn": -0.0256, "natural_abundance_percent": 0.038, "tests_on_radicals": {"with s-like spin": {"all_electron_a_in_HSE06_MHz": -275, "VASP's_error_percent": {"HSE06": 3, "r²SCAN": 15, "PBEsol": 6}}, "with pure p spin": {"all_electron_a_in_HSE06_MHz": -58.8, "VASP's_error_percent": {"HSE06": 5, "r²SCAN": 69, "PBEsol": 19}}, "VASP's_error_in_b_in_HSE06_percent": 2}}, "²⁷Al": {"I": "5/2", "γ/2π_MHz/T": 11.103, "Q_barn": 0.1466, "natural_abundance_percent": 100.0, "tests_on_radicals": {"with s-like spin": {"all_electron_a_in_HSE06_MHz": 640, "VASP's_error_percent": {"HSE06": -1, "r²SCAN": -5, "PBEsol": 0}}, "with pure p spin": {"all_electron_a_in_HSE06_MHz": -118, "VASP's_error_percent": {"HSE06": 4, "r²SCAN": 11, "PBEsol": -4}}, "VASP's_error_in_b_in_HSE06_percent": 0}}}, "about_the_shells": "No symmetry was imposed on the runs. The approximate point group has those of the crystal's operations that keep the nearby atoms within 0.07 Å (0.2 Å in a flexible network, if its bonds match), and the main spins and their couplings within 15%, in HSE06 or on a mesh if one was run. Spins and tensors are averaged over it, since the supercell and its k-point often have less symmetry than the defect. Where they split like nuclei by more than that, the group found is too low. A shell is the nuclei of one element that lie about as far from the defect's middle and whose principal values match within about 5% of the largest, by symmetry or by chance. Its values are their mean, and its place, neighbours and axis are those of one of them. Only the defect's own atoms, those with the most spin and the most strongly coupled are given, and none that lies nearly as close to the defect's image in the next cell. The values are for one frozen structure, whose spin can be gathered on fewer atoms than ESR finds. A real centre that hops or tunnels between like distortions shows their average, and one on another of the host's sites may differ.", "approximate_point_group": "C1", "shells": [{"nucleus": "⁶⁷Zn", "count": 1, "role": "the defect's own", "place_Å": "0.01 1.40 1.14", "from_the_nearest_atom_with_the_most_spin_Å": 2.08, "neighbours": "6 O at 1.92 to 2.18 Å", "spin_on_each_atom": {"HSE06": 0.131, "DD-PBE0": 0.129, "r²SCAN": 0.142, "PBEsol": 0.139}, "spin_in_its_sphere_in_HSE06": {"s": -0.017, "p": -0.018, "d": 0.167}, "isotropic_a_MHz": {"HSE06": -71.5, "DD-PBE0": -82.4, "r²SCAN": -50.1, "PBEsol": -28.7}, "axial_b_MHz": {"HSE06": -18.8, "DD-PBE0": -19.2, "r²SCAN": -18.5, "PBEsol": -17.4}, "principal_values_in_HSE06_MHz": [-109, -53.6, -52.0], "axis_of_b_in_HSE06": "0.35 0.71 0.61", "quadrupole_coupling_eQVzz/h_MHz": {"HSE06": -27.1, "DD-PBE0": -27.9, "r²SCAN": -26.2, "PBEsol": -23.9}, "η_in_HSE06": 0.28}, {"nucleus": "⁷³Ge", "count": 1, "role": "the defect's own", "place_Å": "-0.01 -1.40 -1.14", "from_the_nearest_atom_with_the_most_spin_Å": 3.22, "neighbours": "6 O at 1.81 to 1.96 Å", "spin_on_each_atom": {"HSE06": 0.0, "DD-PBE0": -0.001, "r²SCAN": 0.0, "PBEsol": 0.0}, "isotropic_a_MHz": {"HSE06": 1.19, "DD-PBE0": 1.28, "r²SCAN": 1.04, "PBEsol": 0.78}, "axial_b_MHz": {"HSE06": -0.04, "DD-PBE0": -0.04, "r²SCAN": -0.04, "PBEsol": -0.03}, "principal_values_in_HSE06_MHz": [1.27, 1.19, 1.12], "quadrupole_coupling_eQVzz/h_MHz": {"HSE06": 14.3, "DD-PBE0": 14.5, "r²SCAN": 13.7, "PBEsol": 13.3}, "η_in_HSE06": 0.8}, {"nucleus": "¹⁷O", "count": 1, "place_Å": "-0.73 2.67 -0.32", "from_the_nearest_atom_with_the_most_spin_Å": 2.58, "neighbours": "3 Al at 1.87 to 1.94 Å and 1 Zn at 2.08 Å", "spin_on_each_atom": {"HSE06": 0.211, "DD-PBE0": 0.225, "r²SCAN": 0.181, "PBEsol": 0.168}, "spin_in_its_sphere_in_HSE06": {"s": 0.005, "p": 0.185}, "isotropic_a_MHz": {"HSE06": -28.7, "DD-PBE0": -32.8, "r²SCAN": -32.5, "PBEsol": -17.0}, "core's_part_of_a_in_HSE06_MHz": 29.7, "axial_b_MHz": {"HSE06": -35.6, "DD-PBE0": -38.1, "r²SCAN": -30.2, "PBEsol": -27.0}, "principal_values_in_HSE06_MHz": [-99.8, 6.93, 6.87], "axis_of_b_in_HSE06": "0.16 -0.68 0.72", "quadrupole_coupling_eQVzz/h_MHz": {"HSE06": -3.87, "DD-PBE0": -4.18, "r²SCAN": -3.18, "PBEsol": -2.94}, "η_in_HSE06": 0.82}, {"nucleus": "¹⁷O", "count": 1, "role": "the one with the most spin in HSE06", "place_Å": "1.48 1.34 -0.33", "neighbours": "3 Al at 1.86 to 1.96 Å and 1 Zn at 2.08 Å", "spin_on_each_atom": {"HSE06": 0.212, "DD-PBE0": 0.225, "r²SCAN": 0.183, "PBEsol": 0.171}, "spin_in_its_sphere_in_HSE06": {"s": 0.005, "p": 0.184}, "isotropic_a_MHz": {"HSE06": -27.3, "DD-PBE0": -31.7, "r²SCAN": -31.5, "PBEsol": -16.1}, "core's_part_of_a_in_HSE06_MHz": 29.7, "axial_b_MHz": {"HSE06": -35.4, "DD-PBE0": -38.0, "r²SCAN": -30.3, "PBEsol": -27.3}, "principal_values_in_HSE06_MHz": [-98.1, 8.21, 8.12], "axis_of_b_in_HSE06": "-0.58 0.28 0.76", "quadrupole_coupling_eQVzz/h_MHz": {"HSE06": -3.39, "DD-PBE0": -3.69, "r²SCAN": -2.77, "PBEsol": -2.56}, "η_in_HSE06": 0.74}, {"nucleus": "¹⁷O", "count": 1, "place_Å": "-1.75 1.24 1.89", "from_the_nearest_atom_with_the_most_spin_Å": 3.93, "neighbours": "3 Al at 1.86 to 1.95 Å and 1 Zn at 1.92 Å", "spin_on_each_atom": {"HSE06": 0.166, "DD-PBE0": 0.167, "r²SCAN": 0.156, "PBEsol": 0.146}, "spin_in_its_sphere_in_HSE06": {"s": 0.004, "p": 0.147}, "isotropic_a_MHz": {"HSE06": -23.0, "DD-PBE0": -25.9, "r²SCAN": -28.2, "PBEsol": -14.3}, "core's_part_of_a_in_HSE06_MHz": 23.7, "axial_b_MHz": {"HSE06": -28.4, "DD-PBE0": -28.9, "r²SCAN": -26.5, "PBEsol": -23.9}, "principal_values_in_HSE06_MHz": [-79.9, 5.43, 5.38], "axis_of_b_in_HSE06": "0.98 0.10 -0.14", "quadrupole_coupling_eQVzz/h_MHz": {"HSE06": -4.22, "DD-PBE0": -4.3, "r²SCAN": -3.89, "PBEsol": -3.7}, "η_in_HSE06": 0.74}, {"nucleus": "¹⁷O", "count": 1, "place_Å": "0.97 -0.09 1.90", "from_the_nearest_atom_with_the_most_spin_Å": 2.7, "neighbours": "3 Al at 1.85 to 1.95 Å and 1 Zn at 1.93 Å", "spin_on_each_atom": {"HSE06": 0.153, "DD-PBE0": 0.155, "r²SCAN": 0.142, "PBEsol": 0.131}, "spin_in_its_sphere_in_HSE06": {"s": 0.004, "p": 0.136}, "isotropic_a_MHz": {"HSE06": -23.1, "DD-PBE0": -25.8, "r²SCAN": -26.9, "PBEsol": -14.2}, "core's_part_of_a_in_HSE06_MHz": 21.9, "axial_b_MHz": {"HSE06": -26.3, "DD-PBE0": -26.9, "r²SCAN": -24.2, "PBEsol": -21.5}, "principal_values_in_HSE06_MHz": [-75.8, 3.33, 3.17], "axis_of_b_in_HSE06": "-0.57 0.80 -0.18", "quadrupole_coupling_eQVzz/h_MHz": {"HSE06": -3.98, "DD-PBE0": -4.05, "r²SCAN": -3.65, "PBEsol": -3.46}, "η_in_HSE06": 0.74}, {"nucleus": "¹⁷O", "count": 1, "place_Å": "-1.65 4.00 -2.44", "from_the_nearest_atom_with_the_most_spin_Å": 4.62, "neighbours": "4 Al at 1.86 to 1.98 Å", "spin_on_each_atom": {"HSE06": 0.028, "DD-PBE0": 0.025, "r²SCAN": 0.035, "PBEsol": 0.038}, "spin_in_its_sphere_in_HSE06": {"s": 0.001, "p": 0.025}, "isotropic_a_MHz": {"HSE06": -3.4, "DD-PBE0": -3.58, "r²SCAN": -5.24, "PBEsol": -2.52}, "core's_part_of_a_in_HSE06_MHz": 4.06, "axial_b_MHz": {"HSE06": -4.94, "DD-PBE0": -4.49, "r²SCAN": -5.97, "PBEsol": -6.12}, "principal_values_in_HSE06_MHz": [-13.3, 1.55, 1.53], "axis_of_b_in_HSE06": "0.38 -0.48 0.79", "quadrupole_coupling_eQVzz/h_MHz": {"HSE06": 1.98, "DD-PBE0": 2.02, "r²SCAN": 1.77, "PBEsol": 1.71}, "η_in_HSE06": 0.58}, {"nucleus": "²⁷Al", "count": 1, "place_Å": "2.39 0.00 0.59", "from_the_nearest_atom_with_the_most_spin_Å": 1.86, "neighbours": "6 O at 1.85 to 1.95 Å", "spin_on_each_atom": {"HSE06": -0.003, "DD-PBE0": -0.004, "r²SCAN": -0.003, "PBEsol": -0.001}, "spin_in_its_sphere_in_HSE06": {"s": -0.001, "p": -0.001, "d": -0.001}, "isotropic_a_MHz": {"HSE06": -10.8, "DD-PBE0": -11.6, "r²SCAN": -9.58, "PBEsol": -8.19}, "axial_b_MHz": {"HSE06": -0.42, "DD-PBE0": -0.41, "r²SCAN": -0.39, "PBEsol": -0.43}, "principal_values_in_HSE06_MHz": [-11.7, -10.4, -10.4], "axis_of_b_in_HSE06": "0.50 0.67 0.55", "quadrupole_coupling_eQVzz/h_MHz": {"HSE06": -1.89, "DD-PBE0": -1.94, "r²SCAN": -1.79, "PBEsol": -1.78}, "η_in_HSE06": 0.74}], "agreement_between_methods": {"about": "Each is against HSE06. The overlap is 1 − Σ|s − s′|/Σ(|s| + |s′|) over all atoms, and is 1 where their spins are the same. The counts and the mean are over the shells above that have a principal value of 5 MHz or more in HSE06, and the mean is of the changes' sizes, in the principal value whose axis lies nearest to that of HSE06's largest.", "DD-PBE0": {"overlap_of_the_atoms'_spins": 0.97, "shells_with_the_same_sign_of_a": "7 of 7", "same_strongest_shell": true, "mean_change_in_the_largest_principal_value_percent": 7}, "r²SCAN": {"overlap_of_the_atoms'_spins": 0.92, "shells_with_the_same_sign_of_a": "7 of 7", "same_strongest_shell": false, "mean_change_in_the_largest_principal_value_percent": 11}, "PBEsol": {"overlap_of_the_atoms'_spins": 0.88, "shells_with_the_same_sign_of_a": "7 of 7", "same_strongest_shell": false, "mean_change_in_the_largest_principal_value_percent": 26}}, "host_crystal": {"space_group": "R-3c", "primitive_cell_Å": ["-4.7596 0.0000 0.0000", "2.3798 -4.1219 0.0000", "-2.3798 1.3740 4.3321"], "supercell_matrix": [[-2, -3, -1], [0, 2, -1], [3, 0, -1]], "nearest_image_Å": 12.7}, "run_times": ["a rough start in PBEsol or PBEsol+U, an HSE06 relaxation, and the couplings in HSE06 and then in the three other methods, in VASP (190 atoms): 3,674 s on 16 vCPUs (AMD EPYC)."]}